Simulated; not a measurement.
{"layers_of": "NiCp", "formula": "NiC5H5", "series": "Only the coverage changes.", "abbreviations": {"Cp": "cyclopentadienyl, C5H5"}, "face": "NiSi(010)", "about": "Part of a network of reactions for the thermal atomic layer deposition of NiSi on itself. The slab was cut from the crystal at rev-vdW-DF2's lattice (a = 5.156, b = 3.364, c = 5.600 Å), and is 6.7 Å thick, with its lowest 40% of atoms held and Ni and Si outermost. In rev-vdW-DF2 its surface energy is 16% above that of the lowest face that was tried, (111), at chemical potentials midway between those of the film's equilibria with its two neighbouring solids. In rev-vdW-DF2's tests of this slab with Cl, CO and an adatom, a finer k-mesh than the energies' moved an energy of adsorption by up to 0.01 eV (0.9%), a wider cell (where the site was the same) by 0.05 eV (3.9%), and more held layers by 0.03 eV (2.3%), where the percentages are of those energies' mean size. Large adsorbates in the wide cell also shift the top atoms sideways, by up to 0.5 Å, which those tests don't cover. ", "method": "Plane-wave PAW DFT in our DFT code. rev-vdW-DF2 made the structures and vibrations, from starts that learned potentials proposed, and r²SCAN+rVV10, optB88-vdW and RPBE are single points on those structures. optB88-vdW is close kin to rev-vdW-DF2, so their agreement shows little. RPBE has no dispersion, so it binds large fragments too weakly, to the slab and to each other. A star marks what is adsorbed. Energies are electronic, with no zero-point energy unless they say so. PET-MAD ran with D3 dispersion. The slab is Ni60Si60, with its lowest 48 atoms held, in a cell of 1.73 nm² by 27.5 Å, with a dipole correction. Its k-mesh is 2×2 shifted for structures and 3×3 shifted for energies, which are extrapolated from a Gaussian smearing of 0.2 eV. Each energy had a search for lower electronic states. rev-vdW-DF2's also tested for a magnet, and the other methods have spin only where it found one. Each layer is the lowest that was found with every copy whole and touching the slab, and with no atom of the slab over about 1.8 Å from its site. It has to repeat with the cell, so an order that doesn't fit is missed. Copies may not come within bonding distance, of about 1.25 single bonds, except by metal, Si or B atoms, or as bare P. Nothing here tests a layer against breaking up, or against a compound of the film. The cell holds only a few copies, and some counts can't pack evenly in it. So where the binding jumps, and by how much, depends on the cell as well as on the ligand. ", "known_errors": ["Against 9 binding energies of H, O and small molecules on Ru, Rh and Ir, derived from measurements, the mean absolute error was 0.33 eV (29% of the mean size) in rev-vdW-DF2, 0.49 (43%) in r²SCAN+rVV10, 0.33 (29%) in optB88-vdW and 0.29 (25%) in RPBE. In rev-vdW-DF2, all of them were too strong. RPBE's error is mostly that of NH₃ and two alkanes, which it binds too weakly or not at all. In rev-vdW-DF2, 7 differences between them of over 0.2 eV (0.61 on average) were 25% off, and 100% had the right sign. So rev-vdW-DF2 missed our pass mark (0.2 eV and 25%, with differences under 50% off and 85% right in sign). Trends between faces are barely tested. No measured case had a halogen, a precursor or a large ligand, or was on Mo or a compound.", "Against the 7 densest layers seen in vacuum on Ru and Rh, the mean absolute error was 0.10 of a layer (17% of the mean size) in rev-vdW-DF2, 0.14 (23%) in r²SCAN+rVV10, 0.10 (17%) in optB88-vdW and 0.08 (14%) in RPBE. Ours end where one more molecule binds by under 30 kT, partly at assumed temperatures, and Cl's and Br's were 56% and 31% too dense in rev-vdW-DF2, though slow sticking may limit the measured ones. Against 2 measured falls of binding with coverage on Ru, the mean absolute error was 0.18 eV (41% of the mean size) in rev-vdW-DF2, 0.15 (34%) in r²SCAN+rVV10, 0.18 (40%) in optB88-vdW and 0.07 (16%) in RPBE. So rev-vdW-DF2 met our pass mark (20% in the layers, and 0.2 eV and 50% in the falls). No measured case was of a large ligand, or on Mo or a compound.", "For 42 random fragments and faces, a search twice as long from another seed differed by 0.010 eV a copy on average over 216 counts (4% of their mean change with coverage), and 0.24 at worst, where no atom of the slab had moved by over 0.8 Å. Where one had, it was 0.037 eV a copy on average over 69 counts (11% of their mean change with coverage), and 0.23 at worst.", "In 54 random cases with no spin in the narrower cells, VASP's r²SCAN+rVV10 gave the changes in a copy's mean energy with coverage within 0.011 eV of this program's on average (2.4% of their mean size), and 0.05 eV at worst."], "search": "At each count the learned potential PET-MAD began 48 to 96 relaxations, of ordered and random arrangements and of changes to the lowest. Another learned potential also ranked the lowest, with short anneals. DFT relaxed up to 4 of each count, and a lower one may exist.", "reaction": "Ni(solid) + 5 CH4(g) → Ni(Cp)* + 7.5 H2(g)", "how_to_read": "A further copy's energy is the mean for those added since the row before. Structures have z from the clean slab's highest atom, and leave out H. Distances between copies leave out H.", "clean_face_in_rev-vdW-DF2": {"sides_Å": [[15.23, 0.0], [-4.75, 11.38]], "repeats_of_its_smallest_cell": 6, "work_function_eV": 5.02}, "layers": [{"copies": 1, "per_nm²": 0.6, "each_further_copy_eV": {"rev-vdW-DF2": 3.86, "r²SCAN+rVV10": 4.38, "optB88-vdW": 4.06, "signs": "agree"}, "in_rev-vdW-DF2": {"copies_by_their_bonds": {"C to 1 Ni (×2); C to 1 Si; Ni to 3 Ni and 3 Si": 1}, "bonds_to_the_slab_Å": {"C–Ni": "2.18 to 2.20", "C–Si": "1.95", "Ni–Ni": "2.55 to 2.61", "Ni–Si": "2.25 to 2.34"}, "mean_bader_charge_e": -0.8, "work_function_eV": 4.42, "largest_move_of_a_slab_atom_Å": 0.74, "structure_Å": "Ni 4.77 4.30 0.52; C 4.65 4.83 2.50; C 6.03 4.94 2.21; C 6.38 6.38 1.96; C 5.07 7.10 2.19; C 4.06 6.17 2.44"}}, {"copies": 2, "per_nm²": 1.2, "each_further_copy_eV": {"rev-vdW-DF2": 4.52, "r²SCAN+rVV10": 4.92, "optB88-vdW": 4.61, "signs": "agree"}, "mean_of_all_copies_eV": {"rev-vdW-DF2": 4.19, "r²SCAN+rVV10": 4.65, "optB88-vdW": 4.33}, "in_rev-vdW-DF2": {"copies_by_their_bonds": {"C to 1 Ni (×2); C to 1 Si; Ni to 3 Ni and 3 Si": 2}, "bonds_to_the_slab_Å": {"C–Ni": "2.06 to 2.17", "C–Si": "1.93 to 1.96", "Ni–Ni": "2.43 to 2.69", "Ni–Si": "2.18 to 2.42"}, "to_the_nearest_other_copy_Å": "3.47", "mean_bader_charge_e": -0.95, "work_function_eV": 4.07, "largest_move_of_a_slab_atom_Å": 0.76, "structure_Å": "Ni 12.10 4.02 0.61; C 10.79 4.70 2.33; C 12.03 5.47 2.23; C 11.68 6.84 1.96; C 10.18 6.98 1.92; C 9.69 5.56 2.08; Ni 4.72 4.36 0.53; C 4.53 4.89 2.51; C 5.91 4.95 2.24; C 6.32 6.38 1.98; C 5.02 7.14 2.17; C 3.97 6.24 2.44"}}, {"copies": 3, "per_nm²": 1.7, "each_further_copy_eV": {"rev-vdW-DF2": 4.41, "r²SCAN+rVV10": 5.1, "optB88-vdW": 4.19, "signs": "agree"}, "mean_of_all_copies_eV": {"rev-vdW-DF2": 4.27, "r²SCAN+rVV10": 4.8, "optB88-vdW": 4.28}, "in_rev-vdW-DF2": {"copies_by_their_bonds": {"Ni to 1 Ni and 2 Si": 2, "C to 1 Ni (×2); C to 1 Si; Ni to 3 Ni and 3 Si": 1}, "bonds_to_the_slab_Å": {"C–Ni": "2.15 to 2.17", "C–Si": "1.95", "Ni–Ni": "2.50 to 2.63", "Ni–Si": "2.21 to 2.34"}, "to_the_nearest_other_copy_Å": "3.66 to 3.77", "mean_bader_charge_e": -0.49, "work_function_eV": 4.16, "largest_move_of_a_slab_atom_Å": 0.7, "structure_Å": "Ni 4.69 4.29 0.50; C 4.07 6.16 2.43; C 4.59 4.79 2.48; C 5.97 4.83 2.17; C 6.40 6.25 1.93; C 5.12 7.04 2.16; Ni 9.58 8.92 1.38; C 8.56 8.87 3.29; C 9.52 7.82 3.17; C 10.82 8.41 2.99; C 10.66 9.82 2.97; C 9.26 10.10 3.14; Ni 10.09 1.34 1.50; C 10.64 0.40 3.30; C 9.22 0.26 3.11; C 8.64 1.56 3.09; C 9.70 2.51 3.24; C 10.93 1.79 3.38"}}, {"copies": 4, "per_nm²": 2.3, "each_further_copy_eV": {"rev-vdW-DF2": 4.5, "r²SCAN+rVV10": 5.06, "optB88-vdW": 4.41, "signs": "agree"}, "mean_of_all_copies_eV": {"rev-vdW-DF2": 4.32, "r²SCAN+rVV10": 4.87, "optB88-vdW": 4.32}, "in_rev-vdW-DF2": {"copies_by_their_bonds": {"Ni to 1 Ni and 2 Si": 3, "C to 1 Ni (×2); C to 1 Si; Ni to 4 Ni and 3 Si": 1}, "bonds_to_the_slab_Å": {"C–Ni": "2.15 to 2.17", "C–Si": "1.95", "Ni–Ni": "2.50 to 2.76", "Ni–Si": "2.20 to 2.34"}, "to_the_nearest_other_copy_Å": "3.63 to 3.64", "mean_bader_charge_e": -0.46, "work_function_eV": 4.12, "largest_move_of_a_slab_atom_Å": 0.66, "structure_Å": "Ni 4.69 4.28 0.49; C 4.12 6.15 2.43; C 4.62 4.78 2.47; C 6.00 4.80 2.15; C 6.45 6.21 1.92; C 5.18 7.02 2.16; Ni 9.54 8.97 1.37; C 8.55 8.85 3.29; C 9.74 8.04 3.24; C 10.86 8.91 3.00; C 10.36 10.23 2.88; C 8.93 10.19 3.05; Ni 10.00 1.28 1.54; C 10.28 0.17 3.33; C 8.89 0.15 2.99; C 8.42 1.49 3.01; C 9.51 2.34 3.35; C 10.67 1.52 3.55; Ni -1.51 5.10 1.51; C -0.69 5.87 3.32; C -2.12 5.89 3.43; C -2.60 4.57 3.29; C -1.47 3.71 3.09; C -0.28 4.52 3.13"}}, {"copies": 5, "per_nm²": 2.9, "each_further_copy_eV": {"rev-vdW-DF2": 4.8, "r²SCAN+rVV10": 5.3, "optB88-vdW": 4.7, "signs": "agree"}, "mean_of_all_copies_eV": {"rev-vdW-DF2": 4.42, "r²SCAN+rVV10": 4.95, "optB88-vdW": 4.39}, "in_rev-vdW-DF2": {"copies_by_their_bonds": {"Ni to 1 Ni and 2 Si": 4, "C to 1 Ni (×2); C to 1 Si; Ni to 4 Ni and 3 Si": 1}, "bonds_to_the_slab_Å": {"C–Ni": "2.21 to 2.24", "C–Si": "1.95", "Ni–Ni": "2.48 to 2.74", "Ni–Si": "2.18 to 2.41"}, "to_the_nearest_other_copy_Å": "3.20 to 3.66", "mean_bader_charge_e": -0.45, "work_function_eV": 4.09, "largest_move_of_a_slab_atom_Å": 0.41}}, {"copies": 6, "per_nm²": 3.5, "each_further_copy_eV": {"rev-vdW-DF2": 5.2, "r²SCAN+rVV10": 5.79, "optB88-vdW": 5.07, "signs": "agree"}, "mean_of_all_copies_eV": {"rev-vdW-DF2": 4.55, "r²SCAN+rVV10": 5.09, "optB88-vdW": 4.51}, "in_rev-vdW-DF2": {"copies_by_their_bonds": {"Ni to 1 Ni and 2 Si": 5, "C to 1 Ni; C to 1 Si; Ni to 4 Ni and 3 Si": 1}, "bonds_to_the_slab_Å": {"C–Ni": "2.20", "C–Si": "2.03", "Ni–Ni": "2.39 to 2.68", "Ni–Si": "2.20 to 2.36"}, "to_the_nearest_other_copy_Å": "3.13 to 3.34", "mean_bader_charge_e": -0.42, "work_function_eV": 4.21, "largest_move_of_a_slab_atom_Å": 0.28, "structure_Å": "Ni 10.07 1.30 1.52; C 10.33 0.01 3.17; C 8.94 0.11 2.81; C 8.52 1.45 3.01; C 9.65 2.19 3.47; C 10.76 1.30 3.58; Ni 13.53 5.10 1.54; C 12.00 5.32 3.07; C 12.34 3.96 2.85; C 13.73 3.79 3.18; C 14.24 5.05 3.60; C 13.17 5.99 3.52; Ni 4.66 4.18 0.46; C 4.70 5.27 2.25; C 5.82 4.34 2.36; C 7.02 5.07 2.21; C 6.70 6.44 1.92; C 5.23 6.58 2.02; Ni 2.44 1.29 1.75; C 1.25 1.30 3.57; C 2.33 0.38 3.72; C 3.55 1.10 3.61; C 3.23 2.46 3.38; C 1.80 2.58 3.34; Ni 9.42 8.89 1.38; C 9.00 10.17 3.06; C 8.39 8.93 3.38; C 9.39 7.92 3.33; C 10.64 8.54 3.02; C 10.40 9.93 2.86; Ni 1.76 8.87 1.57; C 0.29 9.30 3.07; C 0.49 7.90 2.94; C 1.85 7.61 3.27; C 2.49 8.83 3.61; C 1.53 9.88 3.48"}}, {"copies": 7, "per_nm²": 4.0, "mean_of_all_copies_eV": {"rev-vdW-DF2": 4.97, "r²SCAN+rVV10": 5.55, "optB88-vdW": 4.92}, "in_rev-vdW-DF2": {"copies_by_their_bonds": {"Ni to 1 Ni and 2 Si": 4, "C to 1 Ni (×4); C to 1 Si; Ni to 3 Ni and 3 Si": 1, "Ni to 2 Si": 1, "Ni to 2 Ni and 2 Si": 1}, "bonds_to_the_slab_Å": {"C–Ni": "1.98 to 2.27", "C–Si": "1.92", "Ni–Ni": "2.41 to 2.76", "Ni–Si": "2.18 to 2.33"}, "to_the_nearest_other_copy_Å": "2.16 to 3.17", "contacts_of_bonding_length_between_copies": {"Ni–Ni": 1, "C–Ni": 1}, "mean_bader_charge_e": -0.45, "work_function_eV": 4.24, "largest_move_of_a_slab_atom_Å": 1.18}}, {"copies": 8, "per_nm²": 4.6, "mean_of_all_copies_eV": {"rev-vdW-DF2": 5.3, "r²SCAN+rVV10": 5.9, "optB88-vdW": 5.26}, "in_rev-vdW-DF2": {"copies_by_their_bonds": {"Ni to 1 Ni and 1 Si": 2, "Ni to 1 Ni and 2 Si": 2, "Ni to 2 Ni and 2 Si": 1, "C to 1 Ni (×3); C to 1 Si; Ni to 3 Ni and 3 Si": 1, "C to 1 Ni; Ni to 3 Ni and 3 Si": 1, "C to 1 Si; Ni to 4 Ni and 3 Si": 1}, "bonds_to_the_slab_Å": {"C–Ni": "2.09 to 2.27", "C–Si": "1.91 to 1.95", "Ni–Ni": "2.35 to 2.71", "Ni–Si": "2.17 to 2.46"}, "to_the_nearest_other_copy_Å": "2.02 to 3.18", "contacts_of_bonding_length_between_copies": {"Ni–Ni": 2, "C–Ni": 2}, "mean_bader_charge_e": -0.47, "work_function_eV": 4.45, "largest_move_of_a_slab_atom_Å": 0.73}}, {"copies": 9, "per_nm²": 5.2, "each_further_copy_eV": {"rev-vdW-DF2": 9.81, "r²SCAN+rVV10": 11.0, "optB88-vdW": 9.3, "signs": "agree"}, "mean_of_all_copies_eV": {"rev-vdW-DF2": 5.8, "r²SCAN+rVV10": 6.47, "optB88-vdW": 5.71}, "in_rev-vdW-DF2": {"copies_by_their_bonds": {"Ni to 2 Ni and 1 Si": 3, "Ni to 1 Ni and 2 Si": 3, "Ni to 1 Ni and 1 Si": 2, "C to 1 Si; Ni to 2 Ni and 3 Si": 1}, "bonds_to_the_slab_Å": {"C–Si": "1.95", "Ni–Ni": "2.38 to 2.75", "Ni–Si": "2.15 to 2.66"}, "to_the_nearest_other_copy_Å": "2.13 to 2.99", "contacts_of_bonding_length_between_copies": {"C–Ni": 4, "Ni–Ni": 4}, "mean_bader_charge_e": -0.27, "work_function_eV": 4.61, "largest_move_of_a_slab_atom_Å": 0.31}}], "denser_layers": "The search stopped once further copies bound over 3.5 eV more weakly than a lone one on PET-MAD. Beyond 6 in the cell further copies bind over 3.5 eV more weakly than a lone one in rev-vdW-DF2, so those rows are forced packings. A real layer may saturate well before that, or take up more by rebuilding the face further.", "whether_the_methods_agree_on_further_copies": {"margin_eV": 0.05, "on_each_member's_sign": {"agree": 7, "disagree": 0}, "on_each_pair's_order": {"agree": 18, "disagree": 2, "too_close_to_tell": 1}}, "doubts": ["Some of these results are doubtful; see the notes after them."], "notes_on_the_results": {"doubts": ["With 7 in the cell, atoms of the slab move by up to 1.2 Å, which the listed structures don't show. So those energies include a lifting of atoms or a rebuilding of the face, which wasn't searched for itself. They can lie several eV a cell above the lowest, so no further copy's energy is listed between such a row and the next."]}, "run_times": ["a search for a fragment's layers with the learned potential PET-MAD (230 atoms): 10,045 s on 16 vCPUs (AMD EPYC).", "anneals by molecular dynamics, and relaxations with a learned potential, and not DFT, 9 runs (131 to 219 atoms): 106 to 170 s each on one shared H100.", "relaxations with a learned potential, and not DFT, 9 runs (131 to 219 atoms): 2 to 4 s each on one shared H100.", "rev-vdW-DF2 relaxation of a slab in our DFT code, 34 runs (120 to 219 atoms): 128 to 3,485 s each on 16 vCPUs (AMD EPYC, Intel Xeon).", "a run of our DFT code that needed more memory, 3 runs (131 to 197 atoms): 414 to 655 s each on 16 vCPUs (AMD EPYC, Intel Xeon).", "rev-vdW-DF2 single point on a slab in our DFT code, with a search for lower electronic states, 5 runs (131 to 219 atoms): 370 to 591 s each on 32 vCPUs (AMD EPYC, Intel Xeon).", "r²SCAN+rVV10 single point on a slab in our DFT code, with a search for lower electronic states, 8 runs (120 to 197 atoms): 311 to 1,125 s each on 16 vCPUs (AMD EPYC, Intel Xeon).", "optB88-vdW single point on a slab in our DFT code, with a search for lower electronic states, 8 runs (120 to 197 atoms): 124 to 446 s each on 16 vCPUs (AMD EPYC, Intel Xeon).", "RPBE single point on a slab in our DFT code, with a search for lower electronic states, 8 runs (120 to 197 atoms): 61 to 261 s each on 16 vCPUs (AMD EPYC, Intel Xeon).", "rev-vdW-DF2 single point on a slab in our DFT code, with a search for lower electronic states, 6 runs (120 to 175 atoms): 47 to 2,034 s each on 16 vCPUs (AMD EPYC, Intel Xeon).", "r²SCAN+rVV10 single point on a slab in our DFT code, with a search for lower electronic states, 2 runs (208 to 219 atoms): 279 to 326 s each on 32 vCPUs (AMD EPYC, Intel Xeon).", "optB88-vdW single point on a slab in our DFT code, with a search for lower electronic states, 2 runs (208 to 219 atoms): 111 to 120 s each on 32 vCPUs (AMD EPYC).", "RPBE single point on a slab in our DFT code, with a search for lower electronic states, 2 runs (208 to 219 atoms): 77 to 82 s each on 32 vCPUs (AMD EPYC, Intel Xeon)."]}